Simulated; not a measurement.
{"formula": "Y3Ir2PdIn3", "space_group": "P-62m", "property": "electric field gradients and quadrupole couplings", "method": {"name": "r²SCAN", "program": "our DFT code", "known_error": "These runs use's own PAW data, which differ from the ground state's."}, "notes": ["The gradients are for atoms at rest. Vzz is the tensor's principal value of largest size. A coupling is the size of eQVzz/h, for the isotope's tabulated quadrupole moment Q (Stone, IAEA, INDC(NDS)-0833, 2021).", "Spin–orbit coupling is left out, which can move the gradients at and beside Ir and In. In our tests it moved some heavy elements' by next to nothing, and Bi's in Bi₂Se₃ by over half."], "caution": "Some of these results are doubtful; see the notes after them.", "structure": {"cell": {"a": 7.523, "c": 3.911}, "sites": [["Y", "3f", 0.4131, 0, 0], ["Ir", "2d", "1/3", "2/3", 0.5], ["Pd", "1a", 0, 0, 0], ["In", "3g", 0.7432, 0, 0.5]], "relaxed_in": "r²SCAN", "starting_structure": "a calculated one from the Open Quantum Materials Database"}, "values": {"sites": {"Y": {"Vzz_1e21_V_per_m2": 4.57, "asymmetry": 0.93}, "Ir": {"Vzz_1e21_V_per_m2": 31.1, "asymmetry": 0.0, "Vzz_axis": "along c", "isotope": "191Ir", "quadrupole_coupling_size_MHz": 614, "highest_NQR_line_MHz": 307}, "Pd": {"Vzz_1e21_V_per_m2": 3.17, "asymmetry": 0.0, "isotope": "105Pd", "quadrupole_coupling_size_MHz": 50.6, "highest_NQR_line_MHz": 15.2}, "In": {"Vzz_1e21_V_per_m2": 2.97, "asymmetry": 0.08, "isotope": "115In", "quadrupole_coupling_size_MHz": 55.5, "highest_NQR_line_MHz": 9.24}}}, "ground_state": {"method": "r²SCAN", "program": "our DFT code", "energy_above_hull_meV_per_atom": 0, "magnetic_order": "none"}, "notes_on_the_results": {"notes": ["By Löwdin's projections in our DFT code, Ir's d orbitals hold 8.22 electrons, and dxy + dx²−y² − (dxz + dyz)/2 − dz² is −0.04, with z along the axis of Vzz. These counts move charge from anions to cations, so they compare only between sites with like neighbours, and to about 0.03 electron. A positive imbalance makes Vzz more positive, but uneven p orbitals, which aren't counted, often outweigh it.", "The gradient at Pd is what is left of large parts that cancel. In our repeats of gradients over 0.3 × 10²¹ V/m² that passed our other checks, our DFT code's and VASP's sizes differed by over a quarter at 3 of 36 sites of Pd.", "The gradient at Ir is less sure than the known error says.", "At Y, Pd and In, a coarser mesh of k-points may change the gradient by up to a quarter, or by 0.04 × 10²¹ V/m² where it is small.", "Where the asymmetry is near 1, Vzz's sign and axis say little."]}, "run_times": {"this_property": ["Our DFT code, r²SCAN single point with electric field gradients (9 atoms, 2,541 k-points): 2.9 min on 4 vCPUs (Intel Xeon).", "Our DFT code, r²SCAN single point with electric field gradients on a coarser k-mesh as a check (9 atoms, 1,296 k-points): 49 s on 4 vCPUs (Intel Xeon).", "Our DFT code, r²SCAN single point (9 atoms, 637 k-points): 32 s on 4 vCPUs (AMD EPYC).", "Together these used 17 vCPU-minutes."]}}